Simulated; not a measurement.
{"formula": "Mg3AsP", "space_group": "P2_1/m", "property": "electronic permittivity and Born charges", "method": {"name": "HSE06 perturbation theory, with the ions held, on the structure from r²SCAN+rVV10", "program": "dft", "known_error": "In our tests of HSE06 on 19 crystals without moments, the electronic permittivity was typically 2% from the measured one, and at worst 35% too low."}, "notes": ["The indices and the reflectance, at normal incidence, hold well below the gap and above the vibrations, and the polarisability is by Clausius and Mossotti's relation. A single permittivity is a mean over directions, and the single index and the reflectance follow from the mean electronic permittivity. The principal indices are listed lowest first, and the birefringence is their spread.", "Tensors have x along a and y in the plane of a and b, and a Born tensor is that of the atom at its site's listed position, with a row for each direction of the field. An element's sites are numbered in the structure's order.", "The structure's stability wasn't tested in HSE06.", "The remaining notes are on the crystal's structure and ground state.", "The gap in r²SCAN+rVV10 is typically 20 to 30% too narrow, by our tests."], "caution": "Some of these results are doubtful; see the notes after them.", "structure": {"cell": {"a": 6.313, "b": 4.319, "c": 8.962, "beta": 93.84}, "sites": [["Mg", "2e", 0.0168, 0.25, 0.127], ["Mg", "2e", 0.5257, 0.25, 0.1559], ["Mg", "2e", 0.974, 0.25, 0.6229], ["As", "2e", 0.7332, 0.25, 0.8881], ["P", "2e", 0.8164, 0.25, 0.3544]], "relaxed_in": "r²SCAN+rVV10", "starting_structure": "a calculated one from the Alexandria database"}, "values": {"electronic_permittivity": 6.38, "refractive_index": 2.53, "principal_refractive_indices": [2.479, 2.513, 2.584], "birefringence": 0.105, "reflectance_below_the_gap": 0.187, "electronic_polarisability_Å3_per_formula_unit": 18.7, "electronic_permittivity_tensor": [[6.15, 0, -0.02], [0, 6.68, 0], [-0.02, 0, 6.31]], "born_charges_e": [{"site": "Mg1", "mean": 1.55, "tensor": [[1.38, 0, 0.17], [0, 1.88, 0], [-0.34, 0, 1.38]]}, {"site": "Mg2", "mean": 2.01, "tensor": [[2.57, 0, 0.21], [0, 1.95, 0], [0.38, 0, 1.52]]}, {"site": "Mg3", "mean": 1.77, "tensor": [[0.87, 0, -0.41], [0, 1.88, 0], [0.03, 0, 2.57]]}, {"site": "As", "mean": -2.83, "tensor": [[-2.87, 0, 0.21], [0, -3.39, 0], [0.39, 0, -2.21]]}, {"site": "P", "mean": -2.51, "tensor": [[-1.95, 0, -0.17], [0, -2.32, 0], [-0.47, 0, -3.26]]}]}, "ground_state": {"method": "r²SCAN+rVV10", "program": "dft", "energy_above_hull_meV_per_atom": 100, "magnetic_order": "none"}, "notes_on_the_results": {"notes": ["Those differ slightly, which adds to the error of any difference between the runs, and can by itself fail a check.", "The field's first k-mesh was too coarse, so HSE06's response is from a finer one."]}, "run_times": {"this_property": ["HSE06 single point (10 atoms, 18 k-points): 12 s on 16 vCPUs (Intel Xeon).", "HSE06 DFPT permittivity and Born charges with their ground state (10 atoms, 18 k-points): 5.3 min on 16 vCPUs (Intel Xeon).", "r²SCAN DFPT permittivity and Born charges with their ground state (10 atoms, 18 k-points): 1.9 min on 4 vCPUs (Intel Xeon).", "r²SCAN DFPT permittivity and Born charges with their ground state (10 atoms, 60 k-points, further k-points of its own for the field's response): 1.7 min on 16 vCPUs (Intel Xeon).", "HSE06 DFPT permittivity and Born charges with their ground state (10 atoms, 80 k-points, further k-points of its own for the field's response): 4.0 min on 32 vCPUs (Intel Xeon).", "Together these used 4.2 vCPU-hours."]}}